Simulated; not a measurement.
{"formula": "GdCu4Ag", "space_group": "F-43m", "property": "plasma frequency and Fermi velocity", "method": {"name": "r²SCAN", "program": "The DFT code and BoltzTraP2 26.3.1", "known_error": "In our tests on 28 metals, its plasma frequencies missed the measured ones by 13% in the median and were mostly too high, most of all in the magnets Fe and FeSn, at 1.7 and 2.6 times the measured."}, "notes": ["BoltzTraP2 interpolated the bands from 4883 irreducible k-points. The sums over the Fermi surface are at 300 K, without spin–orbit coupling. The plasma frequency is Drude's, unscreened. All electrons are taken to have one mean free path λ, which isn't calculated. Correlations that make electrons heavier are left out.", "These are the figures of the magnetic order that is given, and can change much with that order.", "The remaining notes are on the crystal's structure and ground state.", "r²SCAN can choose the wrong magnetic order in a metal."], "caution": "The crystal's structure or ground state is in some doubt; see the notes after the results.", "values": {"plasma_frequency_eV": 3.22, "rms_fermi_velocity_1e5_m_per_s": 3.55, "resistivity_times_mean_free_path_1e-16_ohm_m2": 19.2}, "structure": {"cell": {"a": 7.114}, "sites": [["Gd", "4a", 0, 0, 0], ["Cu", "16e", 0.6237, 0.6237, 0.6237], ["Ag", "4c", 0.25, 0.25, 0.25]], "relaxed_in": "r²SCAN", "starting_structure": "a calculated one from the Open Quantum Materials Database"}, "ground_state": {"method": "r²SCAN", "program": "dft", "energy_above_hull_meV_per_atom": 0, "magnetic_order": "antiferromagnetic", "kind_of_order_is_decided_in_this_method": false}, "notes_on_the_results": {"notes": ["On their own k-mesh, these sums have 0.47 states per eV and atom at the Fermi level.", "The remaining notes are on the crystal's structure and ground state.", "The magnetic order is undecided, since the lowest states are too close to rank with confidence."]}, "run_times": {"this_property": ["r²SCAN single point with band energies, 32 runs (12 atoms, 512 k-points, spin-polarised): from 29 s (bands at 50 k-points) to 2.6 min (bands at 302 k-points) on 16 vCPUs, summing to 32 min.", "BoltzTraP2, band interpolation and Boltzmann transport, 5 runs (12 atoms, 12 bands): from 7 s (50 irreducible k-points) to 33 s (1,810 irreducible k-points) on 4 vCPUs (AMD EPYC), summing to 69 s.", "BoltzTraP2, band interpolation and Boltzmann transport (12 atoms, 12 bands, 4,883 irreducible k-points): 2.0 min on 32 vCPUs (AMD EPYC).", "Together these used 9.8 vCPU-hours."]}}